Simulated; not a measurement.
{"formula": "ScPdAgGa", "space_group": "F-43m", "property": "Bader charges", "method": {"name": "r²SCAN, with Bader's analysis of the density", "program": "our DFT code", "known_error": "In our tests on over 100 crystals, our DFT code's and VASP's mean charges of an element differed by 0.01 e in the median, and by about 0.3 e at most, in perchlorates, where our DFT code's match a calculation with all the electrons."}, "notes": ["A Bader charge is not an oxidation state: in a salt it's usually smaller, and in an alloy it also counts how the atoms share the space.", "Our own script averages the atoms' charges, and gives any maximum of the density on a bond between two like atoms of a non-metal or metalloid to those atoms.", "Electrons between the atoms, as in an electride, count as an atom's unless the density has a maximum there."], "values": {"mean_charges_e": {"Sc": 1.61, "Pd": -1.03, "Ag": -0.6, "Ga": 0.03}, "mean_basin_volumes_Å3": {"Sc": 10.5, "Pd": 20.9, "Ag": 19.3, "Ga": 16.0}}, "structure": {"cell": {"a": 6.44}, "sites": [["Sc", "4a", 0, 0, 0], ["Pd", "4c", 0.25, 0.25, 0.25], ["Ag", "4d", 0.75, 0.75, 0.75], ["Ga", "4b", 0.5, 0.5, 0.5]], "relaxed_in": "r²SCAN", "starting_structure": "a calculated one from the Open Quantum Materials Database"}, "ground_state": {"method": "r²SCAN", "program": "our DFT code", "energy_above_hull_meV_per_atom": 100, "magnetic_order": "none"}, "run_times": {"this_property": ["Our DFT code, r²SCAN single point with Bader charges (4 atoms, 15×15×15 k-mesh): 22 s on 4 vCPUs (Intel Xeon)."]}}